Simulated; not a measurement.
{"formula": "VW5Mo4", "space_group": "P4/mmm", "property": "plasma frequency and Fermi velocity", "method": {"name": "r²SCAN", "program": "The DFT code and BoltzTraP2 26.3.1", "known_error": "In our tests on 28 metals, its plasma frequencies missed the measured ones by 13% in the median and were mostly too high, most of all in the magnets Fe and FeSn, at 1.7 and 2.6 times the measured."}, "notes": ["BoltzTraP2 interpolated the bands from 2189 irreducible k-points. The sums over the Fermi surface are at 300 K, without spin–orbit coupling. The plasma frequency is Drude's, unscreened. All electrons are taken to have one mean free path λ, which isn't calculated. Correlations that make electrons heavier are left out."], "structure": {"cell": {"a": 3.145, "c": 15.682}, "sites": [["V", "1a", 0, 0, 0], ["W", "1d", 0.5, 0.5, 0.5], ["W", "2h", 0.5, 0.5, 0.0968], ["W", "2h", 0.5, 0.5, 0.298], ["Mo", "2g", 0, 0, 0.1969], ["Mo", "2g", 0, 0, 0.3989]], "relaxed_in": "r²SCAN", "starting_structure": "a calculated one from the Alexandria database"}, "values": {"plasma_frequency_eV": 6.25, "rms_fermi_velocity_1e5_m_per_s": 7.19, "resistivity_times_mean_free_path_1e-16_ohm_m2": 9.89, "lowest_plasma_frequency_eV": 5.86, "highest_plasma_frequency_eV": 6.43, "resistivity_times_mean_free_path_along_best_axis_1e-16_ohm_m2": 9.42, "resistivity_times_mean_free_path_along_worst_axis_1e-16_ohm_m2": 11.0}, "ground_state": {"method": "r²SCAN", "program": "dft", "energy_above_hull_meV_per_atom": 14, "magnetic_order": "none"}, "notes_on_the_results": {"notes": ["The plasma frequency is 6.43 eV in the ab plane and 5.86 along c, with a root mean square of 6.25. On their own k-mesh, these sums have 0.45 states per eV and atom at the Fermi level.", "The resistivity times λ is 9.42 × 10⁻¹⁶ Ω m² in the ab plane and 11.0 along c, with a harmonic mean of 9.89."]}, "run_times": {"this_property": ["r²SCAN single point with band energies (10 atoms, 324 k-points, bands at 63 k-points): 18 s on 4 vCPUs (AMD EPYC).", "r²SCAN single point with band energies, 9 runs (10 atoms, 324 k-points): from 9 s (bands at 320 k-points) to 23 s (bands at 1,095 k-points) on 16 vCPUs (AMD EPYC), summing to 2.4 min.", "BoltzTraP2, band interpolation and Boltzmann transport, 5 runs (10 atoms): from 9 s (9 bands, 63 irreducible k-points) to 55 s (11 bands, 2,189 irreducible k-points) on 4 vCPUs (AMD EPYC), summing to 1.9 min.", "Together these used 46 vCPU-minutes."]}}